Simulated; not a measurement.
{"formula": "K2PaWO6", "space_group": "Fm-3m", "property": "magnetic ground state among collinear orders", "method": {"name": "r²SCAN", "program": "dft", "known_error": "On oxides and halides that come out as metals without a U in our tests, it told rightly whether a magnet has a net moment or is an antiferromagnet in 25 of 44, and gave moments to 32 of 38 that have no magnetic order. Its competing phases and elements may have used any of our builds. Put on one zero, their energies agreed within 0.13 meV per atom in nine of ten, but about one magnetic run in fifty ended in another state."}, "notes": ["The moments are spins alone, and a site's is that within a sphere whose radius is about 0.4 of its atom's shortest bond. That holds only a third to three quarters of a 4d or 5d ion's spin.", "The values with spin–orbit coupling rest on a further run, with no atom moved and the spins started along c. All the others leave it out.", "The polarisation is averaged over about 0.1 eV.", "Few compounds of Pa have been made, so a missing competing phase is likelier than usual.", "Without a U, r²SCAN can turn an insulating oxide or halide with moments into a metal.", "The magnetic orders were compared without spin–orbit coupling, which is strong on W, and can change which is lowest.", "r²SCAN can give a metal moments that are too large, or that the real one lacks, and can choose the wrong order."], "caution": "Some of these results are doubtful; see the notes after them.", "structure": {"cell": {"a": 8.301}, "sites": [["K", "8c", 0.25, 0.25, 0.25], ["Pa", "4a", 0, 0, 0], ["W", "4b", 0.5, 0.5, 0.5], ["O", "24e", 0.2638, 0, 0]], "relaxed_in": "r²SCAN", "starting_structure": "a calculated one from the Alexandria database"}, "values": {"magnetic_order": "ferromagnetic", "kind_of_order_is_decided_in_this_method": true, "net_moment_μB_per_formula_unit": 1.0, "magnetisation_T": 0.081, "site_moments_μB": {"Pa": 0.16, "W": 0.37}, "spin_polarisation_at_fermi_level_percent": 100, "whole_band_gap_of_the_insulating_spin_eV": 3.53, "with_spin_orbit": {"sizes_of_spin_moments_μB": {"Pa": 0.14, "W": 0.34}, "net_spin_moment_μB_per_formula_unit": 0.92}, "without_it_on_the_same_k_points": {"sizes_of_spin_moments_μB": {"Pa": 0.17, "W": 0.36}, "net_spin_moment_μB_per_formula_unit": 1.0}, "list_of_orders": [{"order": "parallel spins", "energy_meV_per_magnetic_atom": 0}, {"order": "spins opposed in 1/3 of the W–W pairs at 5.87 Å (0.1 μB on Pa)", "energy_meV_per_magnetic_atom": 34}, {"order": "spins opposed in half of the W–W pairs at 5.87 Å (no moment on Pa)", "energy_meV_per_magnetic_atom": 50}, {"order": "spins opposed in 2/3 of the W–W pairs at 5.87 Å (0.1 μB on Pa and 0.2 μB on W)", "energy_meV_per_magnetic_atom": 80}]}, "ground_state": {"method": "r²SCAN", "program": "dft", "energy_above_hull_meV_per_atom": 64}, "notes_on_the_results": {"notes": ["By their coarse meshes of k-points, the list's energies can be several meV off.", "The crystal's relaxation began in space group I4/mmm with 10 atoms in the primitive cell, and ended within 0.03 Å of the higher symmetry of space group Fm-3m.", "The pairs that O bridges at over 140° are Pa–O–W at 4.15 Å (180°).", "This is the lowest state found from 15 collinear starts. The list's distances and energies, per W, are from rougher runs with fewer k-points, on the structure relaxed from parallel spins. With the two compared states relaxed and with the full k-points, the best other state of short period (spins opposed in half of the pairs at 5.87 Å) lies 41 meV per W higher. An order that turns over less often, as with two layers up and two down, or unevenly, as with one spin in four, lies closer to parallel spins, at +30 meV per W with the full k-points, but isn't counted as the best other state. The list leaves out the state without moments, which lies at +85.", "The W ions lie on a symmetry axis and, by a rough count from the net moment, may have their d level partly filled. Uniform strains that split it led to no clearly lower state, but no run started from a Jahn–Teller distortion that alternates from ion to ion. So r²SCAN could have missed a gap that needs such a distortion, or an order of the orbitals or charges.", "It is a half-metal, with its gap in the minority spin."]}}